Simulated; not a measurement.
{"formula": "VO(OH)2", "space_group": "C2/c", "property": "phonon spectrum", "method": {"name": "harmonic phonons by finite displacements in r²SCAN+U+rVV10", "program": "The DFT code for the forces and phonopy 4.13 for the interpolation, with our own scripts for the force constants and sums", "known_error": "In our tests of r²SCAN on magnetic insulators, mostly with a U, the highest optical frequency at Γ, without any longitudinal shift, was typically 1% from the measured one and at worst 35% (17 crystals), and the entropy, which lacks the spins' part, up to 22% too low (4)."}, "notes": ["The force constants are from frozen waves at 14 distinct wavevectors, on a superlattice that is at least 14 Å across.", "The LO–TO splitting is from Born charges and ε∞ found by perturbation theory with PBEsol+U, on the crystal as relaxed in PBEsol+U, with a U of 2.4 eV on V, so the longitudinal modes and the highest frequency are less sure than the rest.", "The optical frequencies at Γ are without the shift of the longitudinal modes.", "The sums over the modes are given whether or not the crystal survives to each temperature, and leave out anharmonicity, thermal expansion and the spins' part.", "An instability between the calculated wavevectors could be missed, as could a weak one to a uniform strain.", "The Debye temperature is that of a Debye spectrum with the same mean frequency, and can lie far from the usual one, which rests on the sound waves.", "The dispersion's lines are in the reciprocal axes of the conventional cell, and run from Γ up to the wave that doubles the primitive cell. A point with * is interpolated, which is least sure for the lowest branches, and can make a real mode imaginary. At ζ = 0 the longitudinal modes have their shift for that direction.", "Wavevectors q are in the reciprocal axes of the conventional cell.", "The remaining notes are on the crystal's structure and ground state.", "r²SCAN+U+rVV10 can choose the wrong magnetic order, or give one to a crystal that really has none.", "A U can give moments to a compound with one d electron that really has none, as it does the metal SrVO₃, and VO₂, whose ions really pair."], "caution": "The crystal's structure or ground state is in some doubt; see the notes after the results.", "values": {"has_imaginary_modes": false, "highest_frequency_cm-1": 3314, "optical_frequencies_at_gamma_cm-1": [116, 188, 247, 258, 259, 292, 302, 331, 341, 365, 417, 433, 438, 449, 465, 531, 543, 543, 564, 790, 794, 851, 861, 1022, 1048, 1085, 1149, 1237, 1241, 2928, 2929, 3093, 3096], "highest_longitudinal_frequency_at_gamma_cm-1": 3314, "frequencies_at_zone_boundary_cm-1": {"q = (1, 0, 0)": [67, 134, 147, 149, 199, 251, 261, 268, 290, 307, 311, 355, 377, 441, 448, 452, 470, 479, 523, 534, 568, 610, 791, 792, 849, 857, 1020, 1042, 1098, 1150, 1235, 1279, 2927, 2929, 3095, 3288], "q = (0, 0, 1/2)": [100, 100, 131, 131, 209, 209, 271, 271, 293, 293, 342, 342, 381, 381, 437, 437, 508, 508, 536, 536, 581, 581, 794, 794, 855, 855, 1036, 1036, 1125, 1125, 1245, 1245, 2928, 2928, 3132, 3132], "q = (1, 0, 1/2)": [104, 104, 137, 137, 205, 205, 280, 280, 285, 285, 324, 324, 405, 405, 430, 430, 526, 526, 533, 533, 554, 554, 790, 790, 854, 854, 1030, 1030, 1142, 1142, 1243, 1243, 2928, 2928, 3132, 3132], "q = (1/2, 1/2, 0)": [119, 144, 146, 213, 228, 237, 257, 260, 275, 316, 324, 374, 389, 400, 429, 439, 452, 461, 534, 544, 566, 576, 959, 965, 983, 994, 1032, 1036, 1088, 1089, 1128, 1146, 3020, 3025, 3027, 3084], "q = (1/2, 1/2, 1/2)": [146, 171, 195, 202, 212, 235, 240, 260, 276, 290, 342, 358, 376, 389, 433, 434, 488, 515, 523, 535, 544, 570, 960, 964, 985, 998, 1028, 1029, 1107, 1112, 1118, 1120, 3022, 3025, 3044, 3052]}, "dispersion_cm-1": {"(ζ, 0, 0)": {"ζ = 0": [0, 0, 0, 116, 188, 247, 258, 276, 293, 302, 331, 341, 417, 433, 436, 438, 465, 485, 531, 543, 543, 602, 790, 794, 851, 861, 1022, 1048, 1096, 1149, 1241, 1254, 2928, 2929, 3096, 3320], "ζ = 1/2": [47, 90, 97, 134, 193, 253, 261, 284, 293, 298, 305, 366, 399, 418, 431, 462, 475, 482, 518, 532, 564, 609, 792, 792, 850, 859, 1021, 1045, 1097, 1149, 1239, 1270, 2928, 2928, 3096, 3286], "ζ = 1": [67, 134, 147, 149, 199, 251, 261, 268, 290, 307, 311, 355, 377, 441, 448, 452, 470, 479, 523, 534, 568, 610, 791, 792, 849, 857, 1020, 1042, 1098, 1150, 1235, 1279, 2927, 2929, 3095, 3288]}, "(0, ζ, 0)": {"ζ = 0": [0, 0, 0, 116, 188, 247, 258, 259, 292, 302, 338, 341, 365, 417, 433, 438, 449, 476, 534, 543, 543, 564, 794, 797, 861, 992, 1046, 1048, 1085, 1149, 1237, 1241, 2928, 3033, 3093, 3096], "ζ = 1/2": [114, 121, 177, 216, 221, 245, 250, 259, 276, 302, 339, 374, 380, 406, 424, 431, 458, 474, 530, 550, 556, 579, 958, 966, 985, 993, 1030, 1038, 1085, 1093, 1131, 1143, 3021, 3023, 3028, 3084], "ζ = 1": [67, 134, 147, 149, 199, 251, 261, 268, 290, 307, 311, 355, 377, 441, 448, 452, 470, 479, 523, 534, 568, 610, 791, 792, 849, 857, 1020, 1042, 1098, 1150, 1235, 1279, 2927, 2929, 3095, 3288]}, "(0, 0, ζ)": {"ζ = 0": [0, 0, 0, 116, 188, 247, 258, 268, 301, 302, 331, 341, 376, 417, 433, 438, 465, 531, 543, 543, 560, 588, 790, 794, 851, 861, 1022, 1048, 1087, 1149, 1241, 1247, 2928, 2929, 3096, 3167], "ζ = 1/4*": [54, 72, 110, 118, 181, 248, 252, 276, 295, 312, 312, 355, 376, 403, 428, 442, 487, 513, 533, 557, 568, 584, 792, 794, 852, 859, 1026, 1045, 1100, 1143, 1242, 1248, 2928, 2930, 3106, 3156], "ζ = 1/2": [100, 100, 131, 131, 209, 209, 271, 271, 293, 293, 342, 342, 381, 381, 437, 437, 508, 508, 536, 536, 581, 581, 794, 794, 855, 855, 1036, 1036, 1125, 1125, 1245, 1245, 2928, 2928, 3132, 3132]}}, "density_of_states": {"bin_width_cm-1": 200, "percent_of_modes": [11, 26, 24, 1, 10, 15, 3, 0, 0, 0, 0, 0, 0, 0, 4, 7, 0]}, "mean_frequency_cm-1": 835, "mean_frequency_by_element_cm-1": {"V": 342, "O": 467, "H": 1634}, "debye_temperature_of_the_mean_frequency_K": 1602, "widest_gap_cm-1": 1646, "branch_groups": [{"branches": 22, "range_cm-1": [0, 610], "kinetic_energy_percent": {"O": 72, "V": 25}}, {"branches": 10, "range_cm-1": [789, 1279], "kinetic_energy_percent": {"H": 76, "O": 20}}, {"branches": 4, "range_cm-1": [2925, 3314], "kinetic_energy_percent": {"H": 94}}], "zero_point_energy_meV_per_atom": 155.3, "vibrational_free_energy_meV_per_atom": {"50 K": 155, "100 K": 155, "200 K": 150, "298 K": 141, "600 K": 87, "1000 K": -30}, "vibrational_entropy_J_per_K_mol_atoms": {"50 K": 0.4, "100 K": 2.1, "200 K": 6.8, "298 K": 11.3, "600 K": 22.6, "1000 K": 32.8}, "isochoric_heat_capacity_J_per_K_mol_atoms": {"50 K": 1.1, "100 K": 4.1, "200 K": 9.6, "298 K": 13.2, "600 K": 18.6, "1000 K": 21.3}, "isochoric_specific_heat_at_298_K_J_per_g_K": 0.784, "mean_on_site_force_constant_N_per_m": {"V": 516, "O": 346, "H": 214}, "rms_displacement_along_one_axis_at_298_K_Å": {"V": 0.069, "O": 0.087, "H": 0.135}, "rms_displacement_along_one_axis_at_0_K_Å": {"V": 0.039, "O": 0.058, "H": 0.122}, "rms_displacement_by_axis_at_298_K_Å": {"V": {"a": 0.073, "b": 0.066, "c": 0.064}, "O": {"a": 0.093, "b": 0.08, "c": 0.086}, "H": {"a": 0.141, "b": 0.129, "c": 0.145}}}, "structure": {"cell": {"a": 10.465, "b": 3.845, "c": 6.004, "beta": 124.03}, "sites": [["V", "4e", 0, 0.0841, 0.25], ["O", "4e", 0, 0.5071, 0.25], ["O", "8f", 0.1484, 0.002, 0.1455], ["H", "8f", 0.2251, 0.1898, 0.7387]], "relaxed_in": "r²SCAN+U+rVV10 (U = 1 eV on V)", "starting_structure": "a calculated one from the Materials Project"}, "ground_state": {"method": "r²SCAN+U+rVV10", "program": "dft", "energy_above_hull_meV_per_atom": 0, "magnetic_order": "ferromagnetic", "kind_of_order_is_decided_in_this_method": false}, "notes_on_the_results": {"notes": ["The zone's boundary is listed only where a wave doubles the cell. The softest mode there has 54% of its kinetic energy on V and 46% on O, and moves the atoms mostly along c.", "The forces are those of its calculated ferromagnetic order at 0 K.", "The remaining notes are on the crystal's structure and ground state.", "The magnetic order is undecided, since the lowest states are too close to rank with confidence.", "The gap depends on the order: in r²SCAN+U+rVV10 and on the same k-points, another state, with opposed spins and no net moment, has a gap that is 0.28 eV wider."]}, "run_times": {"this_property": ["r²SCAN+U+rVV10 single point, 194 runs (spin-polarised): from 7 s (12 atoms, 256 k-points) to 2.9 min (48 atoms, 64 k-points) on 16 vCPUs, summing to 3.0 h.", "PBEsol+U single point, 4 runs (12 atoms, spin-polarised): from 5 s (45 k-points, light settings) to 9 s (96 k-points) on 4 vCPUs (AMD EPYC), summing to 30 s.", "PBEsol+U search for the lowest filling of the orbitals, 2 runs (12 atoms, 36 k-points, spin-polarised, light settings): 4 s each on 4 vCPUs (AMD EPYC).", "PBEsol+U relaxation (12 atoms, 96 k-points, spin-polarised, 9 steps): 18 s on 4 vCPUs (AMD EPYC).", "PBEsol+U relaxation (12 atoms, 360 k-points, spin-polarised, 2 steps): 10 s on 16 vCPUs (AMD EPYC).", "PBEsol+U single point with band energies (12 atoms, 360 k-points, bands at 165 k-points, spin-polarised): 14 s on 16 vCPUs (AMD EPYC).", "PBEsol+U single point with band energies (12 atoms, 360 k-points, bands at 12 k-points, spin-polarised): 15 s on 4 vCPUs (AMD EPYC).", "PBEsol+U DFPT permittivity and Born charges with their ground state (12 atoms, 180 k-points, further k-points of its own for the field's response, spin-polarised): 35 s on 16 vCPUs (AMD EPYC).", "phonopy, phonon spectrum and thermal properties from given force constants (12 atoms): 10 s on 4 vCPUs (AMD EPYC).", "phonopy, phonon density of states from given force constants (12 atoms): 5 s on 4 vCPUs (AMD EPYC).", "phonopy, phonon dispersion from given force constants (12 atoms): 2 s on 4 vCPUs (AMD EPYC).", "Together these used 49 vCPU-hours."]}}